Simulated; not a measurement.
{"material": "amorphous SiO₂/largely crystalline HfO₂ with an oxide layer of Mg, at 10.9×10¹⁴ cations/cm²", "family": "thinner and thicker dipole layers between amorphous silica and largely crystalline hafnia", "design": {"dopant": "Mg", "codopant": null, "share": 50, "cations": 12}, "added_cations_1e14_per_cm2": {"Mg": 10.88}, "method": "Learned potentials made this structure. NEP89 quenched the two films, and PET-MAD relaxed them, and then, with every mass set to 25 u, melted the middle of the stack at 5000 K, held it at 3200 K for 4.5 ps, cooled it to 1400 K in 9 ps and then to 100 K, and relaxed it. r²SCAN at 500 eV (PAW, Γ point, dipole correction) then relaxed it for up to 12 steps, towards 0.12 eV/Å. Atoms tagged 0 stayed where the potentials put them, and those tagged 2 moved as one body. The undoped stacks' and crystalline oxides' values were calculated beforehand in the DFT code, with the same PAW files. A threshold shift is the vacuum step of a blank, which is the same stack with a layer of HfO₂, less this stack's. The blank's layer has as many cations as this one. What HSE06 adds to the blank is taken from a blank with eight. No cell was tested for whether bonds still join the silica to the hafnia.", "check_against_measurements": "At this dose the method failed its check. With La, Al and Y, mean shifts from the blank were 0.37 V off, where predicting no shift gives 0.29, though the three came out in the measured order. From the stack with no layer, which wasn't the check's zero, they were 0.20 V off. The measured values were interpolated or scaled from other doses, and the other elements and quantities are unchecked at this one. Measured with Mg alone, in other stacks: −0.2 V (Ritzenthaler et al., ICICDT 2015) and −0.5 V (Sato et al., VLSI Symposium 2008), both at unknown doses.", "limits": "There is no silicon channel, gate metal or fixed charge, and the layer was put at the interface by hand. The potentials have no explicit long-range electrostatics. PET-MAD's energies favour large dipoles more than r²SCAN's do, so it probably exaggerates differences between layers. The slab's free faces can set its gap. The melt's height is fixed by an assumed volume for each oxide, which the added thickness mostly repeats.", "note": "This is one small glass. Its step scatters from glass to glass by 0.6 to 1.2 V, depending on the layer, so only the mean of many is a prediction. A state's shares are as the DFT code divides it among the atoms, and another division would give other shares.", "zero_of_the_shifts": "The blank only adds HfO₂ to HfO₂, which should shift nothing, yet its vacuum step lies 0.41 ± 0.05 V from that of the stack with no layer, for an unknown cause. So the zero of these shifts is unsure by about that much, and those from the blank were mostly more negative than the measured ones.", "threshold_shift_of_all_cells_V": {"mean": -0.498, "standard_error": 0.091, "cells": 128, "mean_from_the_stack_with_no_layer": -0.088}, "r2SCAN": {"vacuum_step_hafnia_less_silica_eV": -2.763, "slab_gap_eV": 2.87, "highest_filled_state_shares": {"O": 0.94, "Si": 0.05, "Hf": 0.0, "Mg": 0.01}, "lowest_empty_state_shares": {"O": 0.39, "Si": 0.0, "Hf": 0.61, "Mg": 0.0}, "threshold_shift_V": 1.652, "largest_force_left_eV_per_angstrom": 0.09, "dopants": {"Mg": {"effective_coordination_number": 3.94, "oxygen_bond_angstrom": 1.994, "share_of_its_oxygens_on_Si": 0.63, "share_of_its_oxygens_on_Hf": 0.46}}, "Si_O_Si_bridges": 38, "oxygens_on_one_Si": 20, "O_O_bonds": 0}, "structure_from_the_learned_potentials": {"cell_angstrom": [10.5, 10.5, 29.0], "elements": "O O O Si O Si Si Si O O O O O O Si O Si Si O O O O O O Si O Si O O Si Si Si O Si O O O Si Si O O O O O O O O Si O O O Si O Si O O O O O O Si O Si O Si O Si O Si O Si O O O O O O O Hf O O O O O O Hf Hf Hf O Hf O Hf O O Hf O O O O O O O O O O Hf O O Hf O O O O Hf O Hf Hf O O O O Hf O Hf O O Hf O O O Hf Hf O O Hf Hf Hf Hf O Hf Hf O O Hf O Mg Mg O Mg O O O Mg Mg O O O Mg O O O Mg Mg Mg O Mg Mg Mg", "tags": "101000111111111001111000110001010101111100111011101011100000001001110000112112112122122211111222121211211222112211112222212112211111212222212221111111111111111111111111", "positions_angstrom": [[5.254, 6.831, 11.693], [4.009, 0.845, 5.842], [2.756, 8.358, 12.0], [4.506, 9.771, 5.957], [3.148, 3.468, 6.309], [2.521, 4.906, 6.906], [3.707, 5.014, 9.785], [8.65, 3.014, 9.288], [2.605, 0.508, 12.746], [0.275, 0.294, 11.548], [3.365, 9.15, 14.37], [0.715, 6.629, 11.922], [2.534, 1.155, 10.246], [6.233, 4.519, 12.705], [8.535, 7.638, 14.816], [4.399, 2.02, 8.202], [7.486, 9.611, 6.148], [3.852, 1.974, 9.784], [2.273, 2.945, 15.596], [4.915, 9.916, 12.335], [5.019, 6.48, 14.204], [7.993, 0.663, 6.007], [10.472, 0.589, 6.392], [8.596, 8.468, 5.734], [5.868, 0.15, 11.234], [7.628, 6.407, 10.681], [9.773, 7.464, 6.29], [3.448, 8.718, 5.246], [9.188, 4.302, 8.419], [0.886, 2.858, 16.338], [3.411, 1.947, 6.905], [8.83, 1.941, 14.83], [0.634, 7.739, 5.4], [3.407, 9.614, 12.819], [2.069, 1.305, 7.563], [10.24, 1.856, 15.684], [9.862, 4.395, 12.868], [5.024, 5.629, 12.792], [10.038, 2.914, 12.194], [7.154, 3.116, 9.677], [2.666, 6.396, 6.198], [0.243, 10.16, 8.787], [9.398, 8.578, 10.408], [3.509, 3.49, 10.274], [1.179, 2.67, 12.163], [9.349, 5.873, 6.217], [5.728, 9.819, 9.862], [1.903, 7.319, 11.077], [1.392, 8.009, 9.733], [8.902, 1.745, 8.285], [5.094, 1.612, 10.825], [9.834, 4.478, 6.931], [5.327, 5.129, 9.952], [1.599, 1.118, 11.626], [9.54, 2.857, 10.669], [1.863, 9.152, 7.086], [10.144, 7.732, 7.867], [6.03, 9.548, 5.376], [9.42, 3.087, 6.126], [0.948, 4.583, 7.08], [9.185, 1.55, 6.685], [3.348, 5.159, 8.263], [6.119, 6.57, 10.282], [7.209, 9.273, 7.711], [2.166, 7.961, 5.972], [7.33, 0.355, 11.734], [10.464, 8.62, 9.218], [8.874, 8.122, 13.33], [1.078, 0.036, 7.447], [4.611, 9.432, 7.555], [5.838, 8.989, 8.509], [5.655, 7.423, 8.898], [3.587, 2.867, 18.526], [3.079, 7.96, 19.853], [1.694, 4.376, 23.702], [9.751, 7.617, 15.934], [8.421, 7.952, 19.771], [4.133, 0.867, 23.752], [9.794, 0.82, 18.372], [5.871, 4.397, 19.997], [1.729, 2.63, 21.745], [9.239, 1.894, 13.233], [1.693, 0.876, 23.698], [6.946, 7.871, 23.703], [8.417, 0.797, 19.907], [5.571, 4.371, 22.229], [0.323, 4.373, 22.226], [8.239, 6.12, 23.326], [8.851, 2.576, 18.174], [7.42, 2.646, 19.658], [1.998, 5.856, 14.77], [1.827, 6.294, 19.571], [6.135, 2.607, 18.027], [4.136, 4.369, 23.753], [5.57, 0.869, 22.23], [9.384, 0.872, 23.754], [0.553, 0.916, 20.063], [1.731, 9.621, 21.744], [8.542, 9.726, 17.867], [9.387, 4.371, 23.752], [0.587, 9.665, 18.098], [0.533, 7.892, 20.062], [9.702, 2.624, 21.936], [5.87, 0.892, 20.062], [8.862, 6.123, 18.15], [8.237, 9.619, 23.328], [9.707, 9.624, 21.939], [4.454, 2.619, 21.939], [7.276, 9.598, 19.682], [3.573, 5.829, 18.627], [6.981, 6.122, 21.743], [9.705, 6.122, 21.933], [3.428, 9.691, 17.984], [4.894, 4.368, 18.2], [5.927, 9.521, 18.187], [6.108, 6.458, 15.878], [8.236, 2.621, 23.329], [4.456, 9.618, 21.936], [6.982, 9.616, 21.745], [6.946, 4.373, 23.699], [1.695, 7.87, 23.696], [4.661, 0.938, 18.443], [1.732, 6.118, 21.74], [9.808, 7.938, 18.145], [8.427, 4.371, 19.984], [4.456, 6.119, 21.936], [0.32, 0.875, 22.229], [5.871, 7.813, 20.104], [3.103, 0.817, 19.864], [7.19, 8.266, 15.605], [1.949, 9.634, 19.57], [1.921, 2.48, 19.626], [9.387, 7.87, 23.749], [6.117, 6.241, 17.982], [0.323, 7.87, 22.224], [5.574, 7.869, 22.229], [2.987, 6.118, 23.325], [2.986, 2.621, 23.327], [4.136, 7.868, 23.753], [7.44, 6.118, 19.639], [2.987, 9.618, 23.327], [6.979, 2.62, 21.746], [6.943, 0.87, 23.699], [4.578, 7.858, 18.506], [7.855, 6.097, 14.807], [8.003, 4.563, 13.63], [0.57, 6.066, 16.048], [0.207, 4.28, 16.684], [9.732, 4.359, 18.399], [2.849, 6.052, 10.644], [3.625, 4.801, 12.952], [0.957, 4.368, 19.819], [6.448, 2.305, 16.047], [3.375, 4.346, 14.932], [1.009, 2.084, 17.842], [7.844, 0.829, 15.448], [5.176, 0.752, 16.417], [9.223, 7.045, 11.613], [4.492, 7.706, 16.428], [1.013, 6.778, 17.834], [5.111, 4.526, 16.151], [3.29, 7.281, 14.747], [1.45, 5.079, 12.916], [7.028, 9.97, 16.498], [7.889, 3.256, 15.048], [3.986, 9.748, 16.051], [5.997, 3.474, 11.027], [9.052, 10.026, 11.774]]}, "structure_after_r2SCAN": {"cell_angstrom": [10.5, 10.5, 29.0], "elements": "O O O Si O Si Si Si O O O O O O Si O Si Si O O O O O O Si O Si O O Si Si Si O Si O O O Si Si O O O O O O O O Si O O O Si O Si O O O O O O Si O Si O Si O Si O Si O Si O O O O O O O Hf O O O O O O Hf Hf Hf O Hf O Hf O O Hf O O O O O O O O O O Hf O O Hf O O O O Hf O Hf Hf O O O O Hf O Hf O O Hf O O O Hf Hf O O Hf Hf Hf Hf O Hf Hf O O Hf O Mg Mg O Mg O O O Mg Mg O O O Mg O O O Mg Mg Mg O Mg Mg Mg", "tags": "101000111111111001111000110001010101111100111011101011100000001001110000112112112122122211111222121211211222112211112222212112211111212222212221111111111111111111111111", "positions_angstrom": [[5.36, 6.871, 11.637], [4.009, 0.845, 5.842], [2.834, 8.434, 11.901], [4.506, 9.771, 5.957], [3.148, 3.468, 6.309], [2.521, 4.906, 6.906], [3.756, 5.02, 9.769], [8.665, 3.014, 9.277], [2.662, 0.583, 12.697], [0.292, 0.383, 11.564], [3.343, 9.218, 14.304], [0.803, 6.686, 11.892], [2.552, 1.173, 10.208], [6.351, 4.566, 12.672], [8.656, 7.766, 14.677], [4.399, 2.02, 8.202], [7.486, 9.611, 6.148], [3.88, 1.98, 9.775], [2.356, 2.985, 15.355], [4.982, 9.962, 12.36], [5.1, 6.547, 14.108], [7.993, 0.663, 6.007], [10.472, 0.589, 6.392], [8.596, 8.468, 5.734], [5.923, 0.165, 11.223], [7.707, 6.385, 10.6], [9.773, 7.464, 6.29], [3.448, 8.718, 5.246], [9.188, 4.302, 8.419], [1.014, 2.951, 16.174], [3.411, 1.947, 6.905], [8.924, 2.072, 14.776], [0.634, 7.739, 5.4], [3.444, 9.68, 12.756], [2.069, 1.305, 7.563], [10.316, 1.902, 15.666], [9.962, 4.487, 12.766], [5.136, 5.666, 12.715], [10.122, 2.989, 12.119], [7.183, 3.086, 9.72], [2.666, 6.396, 6.198], [0.243, 10.16, 8.787], [9.466, 8.573, 10.39], [3.561, 3.499, 10.273], [1.258, 2.749, 12.097], [9.349, 5.873, 6.217], [5.758, 9.812, 9.871], [1.975, 7.361, 11.022], [1.455, 8.01, 9.664], [8.902, 1.745, 8.285], [5.117, 1.607, 10.818], [9.834, 4.478, 6.931], [5.376, 5.125, 9.935], [1.635, 1.175, 11.589], [9.614, 2.893, 10.614], [1.863, 9.152, 7.086], [10.144, 7.732, 7.867], [6.03, 9.548, 5.376], [9.42, 3.087, 6.126], [0.948, 4.583, 7.08], [9.185, 1.55, 6.685], [3.348, 5.159, 8.263], [6.192, 6.562, 10.225], [7.209, 9.273, 7.711], [2.166, 7.961, 5.972], [7.388, 0.375, 11.725], [10.509, 8.616, 9.19], [8.967, 8.248, 13.192], [1.078, 0.036, 7.447], [4.611, 9.432, 7.555], [5.838, 8.989, 8.509], [5.655, 7.423, 8.898], [3.756, 3.052, 18.378], [3.255, 8.119, 19.686], [1.91, 4.55, 23.516], [9.894, 7.759, 15.767], [8.614, 8.122, 19.577], [4.349, 1.04, 23.566], [9.966, 0.981, 18.151], [6.067, 4.559, 19.836], [1.945, 2.803, 21.559], [9.323, 2.023, 13.196], [1.909, 1.05, 23.512], [7.161, 8.044, 23.516], [8.61, 0.952, 19.713], [5.786, 4.544, 22.042], [0.538, 4.546, 22.04], [8.454, 6.293, 23.14], [9.048, 2.754, 18.029], [7.616, 2.805, 19.476], [2.146, 5.908, 14.648], [2.004, 6.459, 19.372], [6.305, 2.746, 17.871], [4.351, 4.542, 23.566], [5.786, 1.042, 22.043], [9.599, 1.045, 23.568], [0.735, 1.078, 19.876], [1.947, 9.794, 21.558], [8.696, 9.886, 17.67], [9.602, 4.544, 23.566], [0.756, 9.82, 17.907], [0.723, 8.059, 19.876], [9.918, 2.797, 21.75], [6.064, 1.058, 19.895], [9.046, 6.28, 17.969], [8.453, 9.792, 23.142], [9.923, 9.798, 21.752], [4.67, 2.792, 21.753], [7.467, 9.767, 19.485], [3.752, 5.988, 18.461], [7.196, 6.295, 21.557], [9.921, 6.295, 21.747], [3.578, 9.836, 17.838], [5.078, 4.524, 18.048], [6.079, 9.702, 18.026], [6.247, 6.584, 15.721], [8.452, 2.794, 23.143], [4.671, 9.791, 21.75], [7.197, 9.789, 21.559], [7.161, 4.546, 23.513], [1.911, 8.043, 23.51], [4.823, 1.106, 18.287], [1.947, 6.291, 21.554], [9.977, 8.107, 17.941], [8.614, 4.544, 19.816], [4.671, 6.292, 21.75], [0.535, 1.048, 22.043], [6.072, 7.979, 19.924], [3.28, 0.984, 19.69], [7.323, 8.387, 15.47], [2.119, 9.798, 19.382], [2.094, 2.644, 19.448], [9.603, 8.043, 23.562], [6.294, 6.375, 17.815], [0.538, 8.044, 22.038], [5.789, 8.042, 22.043], [3.202, 6.292, 23.138], [3.201, 2.794, 23.141], [4.351, 8.042, 23.566], [7.635, 6.285, 19.453], [3.202, 9.791, 23.14], [7.195, 2.793, 21.56], [7.158, 1.043, 23.513], [4.752, 8.018, 18.347], [8.001, 6.222, 14.677], [8.126, 4.648, 13.538], [0.688, 6.172, 15.865], [0.353, 4.384, 16.503], [9.915, 4.528, 18.235], [2.92, 6.072, 10.643], [3.767, 4.798, 12.849], [1.129, 4.535, 19.658], [6.494, 2.482, 15.86], [3.507, 4.401, 14.807], [1.212, 2.219, 17.676], [7.89, 0.98, 15.317], [5.238, 0.919, 16.259], [9.306, 7.03, 11.533], [4.66, 7.861, 16.288], [1.181, 6.916, 17.637], [5.266, 4.613, 16.009], [3.392, 7.358, 14.656], [1.584, 5.095, 12.786], [7.121, 10.098, 16.323], [8.047, 3.419, 15.025], [4.051, 9.906, 15.905], [6.004, 3.464, 11.036], [9.107, 10.002, 11.725]]}, "run_times": ["melt and quench of 2 cells with the learned potential PET-MAD, 64 runs (168 atoms): 2,048 to 5,435 s each on 4 vCPUs (AMD EPYC, Intel Xeon).", "r²SCAN relaxation, 128 runs (168 atoms): 111 to 1,016 s each on 16 vCPUs (AMD EPYC, Intel Xeon).", "HSE06 single point, 4 runs (168 atoms): 385 to 671 s each on 16 vCPUs (AMD EPYC, Intel Xeon)."]}